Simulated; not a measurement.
{"formula": "V3NiP2", "space_group": "Pmc2_1", "property": "electric field gradients and quadrupole couplings", "method": {"name": "r²SCAN", "program": "our DFT code", "known_error": "In our tests on 74 crystals, none a known magnet or with a U, 83 quadrupole couplings lay typically 10% from the measured ones, but small ones can be far off, and in four salts with nearly degenerate d orbitals Fe's Mössbauer splittings were mostly 1.6 to 3 times too large."}, "notes": ["The gradients are for atoms at rest. Vzz is the tensor's principal value of largest size. A coupling is the size of eQVzz/h, for the isotope's tabulated quadrupole moment Q (Stone, IAEA, INDC(NDS)-0833, 2021). A site's number counts its element's sites in the structure's order.", "The gradient at Ni is less sure than the known error says. In our repeats of gradients over 0.3 × 10²¹ V/m² that passed our other checks, our DFT code's and VASP's sizes differed by over a quarter at 17 of 48 sites of Ni and 12 of 44 of Ir, against 4% of all others.", "The gradients are those of the magnetic state, whose order, uneven filling of the orbitals or slight distortion can give a site a gradient or an asymmetry that the structure's symmetry forbids. Where it makes a site's atoms differ, the largest is given. An NQR line leaves out the hyperfine field of that order, which would split it.", "The remaining notes are on the crystal's structure and ground state.", "r²SCAN can give a metal moments that are too large, or that the real one lacks, and can choose the wrong order."], "caution": "Some of these results are doubtful; see the notes after them.", "structure": {"cell": {"a": 3.369, "b": 7.054, "c": 6.144}, "sites": [["V", "2a", 0, 0.073, 0], ["V", "2a", 0, 0.3073, 0.4037], ["V", "2b", 0.5, 0.4226, 0.0891], ["Ni", "2b", 0.5, 0.1915, 0.6925], ["P", "2a", 0, 0.3767, 0.7861], ["P", "2b", 0.5, 0.1079, 0.2867]], "relaxed_in": "r²SCAN", "starting_structure": "a guess, made by putting other elements into another crystal's structure, and relaxing or resizing it with learned potentials"}, "values": {"sites": {"V1": {"Vzz_1e21_V_per_m2": -2.08, "asymmetry": 0.65, "Vzz_axis": "at 77° to its shortest bond (to P)", "isotope": "51V", "quadrupole_coupling_size_MHz": 2.62, "highest_NQR_line_MHz": 0.535}, "V2": {"Vzz_1e21_V_per_m2": -2.72, "asymmetry": 0.84, "Vzz_axis": "along b", "isotope": "51V", "quadrupole_coupling_size_MHz": 3.42, "highest_NQR_line_MHz": 0.676}, "V3": {"Vzz_1e21_V_per_m2": -2.54, "asymmetry": 0.87, "Vzz_axis": "towards a neighbouring P", "isotope": "51V", "quadrupole_coupling_size_MHz": 3.2, "highest_NQR_line_MHz": 0.63}, "Ni": {"Vzz_1e21_V_per_m2": 2.13, "asymmetry": 0.15, "isotope": "61Ni", "quadrupole_coupling_size_MHz": 8.35, "highest_NQR_line_MHz": 4.19}, "P1": {"Vzz_1e21_V_per_m2": -1.37, "asymmetry": 0.14}, "P2": {"Vzz_1e21_V_per_m2": 2.88, "asymmetry": 0.78}}}, "ground_state": {"method": "r²SCAN", "program": "our DFT code", "energy_above_hull_meV_per_atom": 53, "magnetic_order": "antiferromagnetic"}, "notes_on_the_results": {"notes": ["By Löwdin's projections, V1's d orbitals hold 4.10 electrons, and dxy + dx²−y² − (dxz + dyz)/2 − dz² is −0.06, with z along the axis of Vzz; V2's d orbitals hold 4.18 electrons, and dxy + dx²−y² − (dxz + dyz)/2 − dz² is −0.12, with z along the axis of Vzz; V3's d orbitals hold 4.08 electrons, and dxy + dx²−y² − (dxz + dyz)/2 − dz² is −0.08, with z along the axis of Vzz. These counts move charge from anions to cations, so they compare only between sites with like neighbours, and to about 0.03 electron. A positive imbalance makes Vzz more positive, but uneven p orbitals, which aren't counted, often outweigh it.", "At Ni, P1 and P2, a coarser mesh of k-points may change the gradient by up to a quarter, or by 0.04 × 10²¹ V/m² where it is small.", "Where the asymmetry is near 1, Vzz's sign and axis say little.", "The remaining notes are on the crystal's structure and ground state.", "Another structure of this formula, one from the Materials Project in space group Pm, lies 36 meV per atom below the crystal."]}, "run_times": {"this_property": ["Our DFT code, r²SCAN single point with electric field gradients, 2 runs (24 atoms, spin-polarised): 65 s (336 k-points) and 4.4 min (720 k-points) on 16 vCPUs.", "Our DFT code, r²SCAN single point (24 atoms, 336 k-points, spin-polarised): 62 s on 16 vCPUs (AMD EPYC).", "Together these used 1.7 vCPU-hours."]}}